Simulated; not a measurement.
{"formula": "K", "space_group": "Im-3m", "property": "relaxed structure and ground state", "method": {"name": "r²SCAN0", "program": "dft", "in_general": "The crystal is relaxed with density functional theory in a plane-wave PAW code, using r²SCAN0, a hybrid of r²SCAN with a quarter of exact exchange, with spin. DFT starts from a learned potential's guess (PET-MAD or PET-OMat) where that lies near the starting structure, and from the starting structure too where the guess goes far. A few collinear magnetic orders are tried wherever a moment survives, and the relaxation keeps the starting symmetry unless such an order lowers it. All this is at 0 K, for perfectly ordered crystals, without zero-point energy, spin–orbit coupling, a Hubbard U or long-range dispersion forces. Here r²SCAN relaxes each crystal first and searches its magnetic orders. r²SCAN0 then relaxes it again on a coarser k-mesh, and its energy is corrected to the usual mesh by the change that r²SCAN shows between the two. In HSE06, where we tested it, that leaves an error of about 2 meV per atom in an insulator, and up to 20 in a metal. Where both functionals give a crystal no moments and a gap of over 0.15 eV, and r²SCAN shows that the coarser mesh displaces its structure, that is corrected in the same way."}, "notes": ["r²SCAN0 began from r²SCAN's result, and ran on a coarser k-mesh. Its energy is corrected to the usual mesh by the change that r²SCAN shows between the two, which in a metal leaves it uncertain by 5 to 20 meV per atom."], "structure": {"cell": {"a": 5.359}, "sites": [["K", "2a", 0, 0, 0]], "relaxed_in": "r²SCAN0", "starting_structure": "a measured one from the Crystallography Open Database", "before_relaxation": {"space_group": "Im-3m", "cell": {"a": 5.247}, "sites": [["K", "2a", 0, 0, 0]]}}, "values": {"volume_Å3_per_atom": 76.95, "density_g_per_cm3": 0.84, "formation_energy_eV_per_atom": 0.0, "band_gap_eV": 0.0, "magnetic_order": "none"}, "measured": ["Measured at 78 K: a = 5.247 Å (Barrett, Acta Crystallographica, 1956; COD 9011007). The relaxed volume is 6.5% larger."], "notes_on_the_results": {"notes": ["Relaxed K: space group Im-3m, 1 atom in the primitive cell, 76.95 Å³ per atom, 0.84 g/cm³", "Neighbours: K has 8 K at 4.64 Å [cube].", "Formation energy: 0.000 eV per atom, from bcc K (space group Im-3m).", "Magnetism: no moments.", "r²SCAN had relaxed the crystal to 76.39 Å³ per atom.", "Band gap (r²SCAN0): none, so it is a metal."]}, "run_times": {"this_calculation": ["r²SCAN single point, 3 runs (1 atom): from 3 s (5×5×5 k-mesh, spin-polarised) to 3 s (9×9×9 k-mesh) on 4 vCPUs (AMD EPYC), summing to 9 s.", "r²SCAN relaxation, 3 runs (1 atom): from 4 s (14×14×14 k-mesh, 2 steps) to 5 s (11×11×11 k-mesh, spin-polarised, 5 steps) on 4 vCPUs (AMD EPYC), summing to 14 s.", "r²SCAN0 relaxation (1 atom, 9×9×9 k-mesh, 4 steps): 33 s on 16 vCPUs (AMD EPYC).", "Together these used 10 vCPU-minutes."]}}